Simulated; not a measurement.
{"formula": "YScTeS", "space_group": "R3m", "property": "electric field gradients and quadrupole couplings", "method": {"name": "r²SCAN", "program": "dft", "known_error": "In our tests on 74 crystals, 83 quadrupole couplings of various elements lay typically 10% from the measured ones, and within 25% four times in five, though small ones can be far off."}, "notes": ["The gradients are for atoms at rest. Vzz is the tensor's principal value of largest size. A coupling is the size of eQVzz/h, for the isotope's tabulated quadrupole moment Q (Stone, IAEA, INDC(NDS)-0833, 2021).", "Spin–orbit coupling is left out, which can move the gradients at and beside Te. In our tests it moved some heavy elements' by next to nothing, and Bi's in Bi₂Se₃ by over half."], "caution": "Some of these results are doubtful; see the notes after them.", "structure": {"cell": {"a": 3.914, "c": 20.891}, "sites": [["Y", "3a", 0, 0, 0], ["Sc", "3a", 0, 0, 0.196], ["Te", "3a", 0, 0, 0.4344], ["S", "3a", 0, 0, 0.5957]], "relaxed_in": "r²SCAN", "starting_structure": "a calculated one from the Alexandria database"}, "values": {"sites": {"Y": {"Vzz_1e21_V_per_m2": 0.01}, "Sc": {"Vzz_1e21_V_per_m2": -0.07, "asymmetry": 0.0, "Vzz_axis": "along c", "isotope": "45Sc", "quadrupole_coupling_size_MHz": 0.39, "highest_NQR_line_MHz": 0.084}, "Te": {"Vzz_1e21_V_per_m2": 6.95, "asymmetry": 0.0}, "S": {"Vzz_1e21_V_per_m2": -1.72, "asymmetry": 0.0, "isotope": "33S", "quadrupole_coupling_size_MHz": 2.89, "highest_NQR_line_MHz": 1.44}}}, "ground_state": {"method": "r²SCAN", "program": "dft", "energy_above_hull_meV_per_atom": 61, "magnetic_order": "none"}, "notes_on_the_results": {"notes": ["At Y, Te and S, a coarser mesh of k-points may change the gradient by up to a quarter, or by 0.04 × 10²¹ V/m² where it is small.", "At Y the asymmetry comes out as 0.00. Only Vzz is given as a value, and it shows only that the gradient is near zero, since in a metal so small a one may be mostly the k-mesh's noise."]}, "run_times": {"this_property": ["r²SCAN single point with electric field gradients (4 atoms, 13,500 k-points): 27 s on 16 vCPUs (AMD EPYC).", "r²SCAN single point with electric field gradients (4 atoms, 4,624 k-points): 30 s on 4 vCPUs (AMD EPYC).", "Together these used 9.2 vCPU-minutes."]}}